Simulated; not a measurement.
{"formula": "KMgPO4·6H2O", "space_group": "Pmn2_1", "property": "one free layer's structure and bands, and the energy to peel it off the crystal", "method": {"name": "r²SCAN+rVV10, with HSE06 for the gap that is marked so", "program": "dft", "known_error": "In our tests its exfoliation energies lay within the wide scatter of measurements for three crystals and 35% under the one measurement for a fourth, the gaps of 11 monolayers were on average a fifth narrower than tunnelling spectra give on a substrate (which itself narrows them), and the ionisation energies of three dichalcogenides were within 0.15 eV of the usual values on a substrate, so that with the narrow gaps their affinities came out 0.4 to 0.6 eV too large, while wide-gap BN's ionisation energy was 1.5 eV too small. Those tests were all without HSE06."}, "notes": ["Energies are for each Å² that the layer has in the crystal.", "The layers touch through hydrogen atoms and may be held by hydrogen bonds, which hold none of the crystals in our tests.", "The layer's values leave out spin–orbit coupling.", "The shortest contact between the crystal's layers is H–O.", "The layer was relaxed with about 14 Å of vacuum between its images, keeping its symmetry, and wasn't tested for distortions or unstable vibrations. Its cell is converged to about 0.3% by its stress, with any steps made between relaxations in fixed cells.", "The space group and the ground state are the bulk crystal's, as are the sizes of the errors in the later notes, though their warnings about the method hold for the layer too.", "The remaining notes are on the crystal's structure and ground state.", "The gap in r²SCAN+rVV10 is typically 20 to 30% too narrow, by our tests."], "caution": "Some of these results are doubtful; see the notes after them.", "structure": {"free_layer": {"layer_group_in_its_standard_setting": "pm2_1n", "cell": {"a": 6.755, "b": 9.802, "gamma": 90.0}, "columns": ["element", "x", "y", "height_Å"], "atoms": [["K", 0.0, 0.0644, -1.341], ["K", 0.5, 0.5644, 1.341], ["Mg", 0.0, 0.6442, -2.512], ["Mg", 0.5, 0.1442, 2.512], ["H", 0.1124, 0.6653, -4.914], ["H", 0.8876, 0.6653, -4.914], ["H", 0.3354, 0.7282, -2.834], ["H", 0.6646, 0.7282, -2.834], ["H", 0.2461, 0.8497, -2.185], ["H", 0.7539, 0.8497, -2.185], ["H", 0.1635, 0.4284, -1.703], ["H", 0.8365, 0.4284, -1.703], ["H", 0.3181, 0.5526, -1.609], ["H", 0.6819, 0.5526, -1.609], ["H", 0.5, 0.1041, -0.216], ["H", 0.5, 0.2632, -0.049], ["H", 0.0, 0.7632, 0.049], ["H", 0.0, 0.6041, 0.216], ["H", 0.1819, 0.0526, 1.609], ["H", 0.8181, 0.0526, 1.609], ["H", 0.3365, 0.9284, 1.703], ["H", 0.6635, 0.9284, 1.703], ["H", 0.2539, 0.3497, 2.185], ["H", 0.7461, 0.3497, 2.185], ["H", 0.1646, 0.2282, 2.834], ["H", 0.8354, 0.2282, 2.834], ["H", 0.3876, 0.1653, 4.914], ["H", 0.6124, 0.1653, 4.914], ["P", 0.5, 0.8369, -0.49], ["P", 0.0, 0.3369, 0.49], ["O", 0.0, 0.6109, -4.651], ["O", 0.2181, 0.7838, -2.972], ["O", 0.7819, 0.7838, -2.972], ["O", 0.2239, 0.5067, -2.199], ["O", 0.7761, 0.5067, -2.199], ["O", 0.5, 0.6928, -1.142], ["O", 0.0, 0.3235, -1.05], ["O", 0.3134, 0.9177, -0.923], ["O", 0.6866, 0.9177, -0.923], ["O", 0.0, 0.6782, -0.43], ["O", 0.5, 0.1782, 0.43], ["O", 0.1866, 0.4177, 0.923], ["O", 0.8134, 0.4177, 0.923], ["O", 0.5, 0.8235, 1.05], ["O", 0.0, 0.1928, 1.142], ["O", 0.2761, 0.0067, 2.199], ["O", 0.7239, 0.0067, 2.199], ["O", 0.2819, 0.2838, 2.972], ["O", 0.7181, 0.2838, 2.972], ["O", 0.5, 0.1109, 4.651]], "relaxed_in": "r²SCAN+rVV10"}, "bulk_crystal": {"cell": {"a": 6.814, "b": 6.1, "c": 11.001}, "sites": [["K", "2a", 0, 0.1338, 0.0066], ["Mg", "2a", 0, 0.1191, 0.3537], ["H", "2a", 0, 0.6682, 0.3883], ["H", "2a", 0, 0.7698, 0.5212], ["H", "4b", 0.1181, 0.5018, 0.2352], ["H", "4b", 0.204, 0.2864, 0.5458], ["H", "4b", 0.1757, 0.6782, 0.9251], ["H", "4b", 0.1783, 0.8824, 0.7085], ["H", "4b", 0.2497, 0.1297, 0.7192], ["P", "2a", 0, 0.5002, 0.7277], ["O", "2a", 0, 0.4365, 0.275], ["O", "2a", 0, 0.5179, 0.8669], ["O", "2a", 0, 0.7316, 0.6693], ["O", "2a", 0, 0.8065, 0.4331], ["O", "4b", 0.186, 0.3791, 0.6841], ["O", "4b", 0.206, 0.0241, 0.2286], ["O", "4b", 0.2288, 0.2206, 0.4646]], "relaxed_in": "r²SCAN+rVV10", "starting_structure": "a measured one from the Crystallography Open Database"}}, "values": {"exfoliation_energy_meV_per_Å2": null, "exfoliation_energy_without_relaxing_the_layer_meV_per_Å2": 212.0, "layer_band_gap_eV": null, "layer_spacing_in_the_crystal_Å": 6.1, "shortest_contact_between_layers_Å": 1.58}, "ground_state": {"method": "r²SCAN+rVV10", "program": "dft", "energy_above_hull_meV_per_atom": 0, "magnetic_order": "none"}, "notes_on_the_results": {"notes": ["As the free layer relaxes it breaks or forms bonds (K–O goes from 5.20 to 2.56 Å), so it's no longer the crystal's layer. So the relaxed layer's figures are unreliable, and none is given as a value. Its structure is given as its runs left it.", "The layer changes its shape when it's freed, with atoms moving by up to 4.3 Å.", "In the search for a better stacking of the layers, at least one stacking formed or broke a bond as its atoms relaxed, and is counted as it was before that.", "Where the edges lie is less sure than the gap, since other valleys may come close.", "In HSE06, by the DFT code, at the same positions and without spin–orbit coupling, the layer's gap is 5.31 eV, direct or nearly so. The crystal's gap in HSE06 is 6.62 eV.", "The lowest empty level lies so near the vacuum's that it may be a diffuse state, which spreads out from the layer's faces. Its depth, and so the gap and the affinity, can depend much on the functional."]}, "run_times": {"this_property": ["r²SCAN+rVV10 single point, 10 runs (50 atoms): from 14 s (40 k-points) to 23 s (8 k-points, cell with vacuum) on 16 vCPUs (AMD EPYC), summing to 3.0 min.", "r²SCAN+rVV10 relaxation in a fixed cell, 11 runs (50 atoms): from 25 s (8 k-points, cell with vacuum, 5 steps) to 3.5 min (8 k-points, cell with vacuum, 40 steps) on 16 vCPUs (AMD EPYC), summing to 12 min.", "r²SCAN+rVV10 single point with band energies, 2 runs (50 atoms, 12 k-points, cell with vacuum): 32 s (bands at 8 k-points) and 60 s (bands at 39 k-points) on 16 vCPUs (AMD EPYC).", "HSE06 single point with band energies (50 atoms, 4 k-points, bands at 1 k-point, cell with vacuum): 43 s on 32 vCPUs (AMD EPYC).", "HSE06 single point with band energies (50 atoms, 18 k-points, bands at 1 k-point): 54 s on 16 vCPUs (AMD EPYC).", "Together these used 5.1 vCPU-hours."]}}